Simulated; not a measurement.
{"formula": "NdBi2O4I", "space_group": "P4/mmm", "property": "doping limits", "method": {"name": "r²SCAN supercells of the charged native defects, at one k-point, corrected for their size, and set against HSE06's band edges", "program": "VASP 6.6.1, with our DFT code for the band edges and the permittivity, and pydefect 0.10.1 for the correction", "known_error": "Where two crystals' limits differed by 0.75 eV or more, the one with the lower value had reached the higher measured carrier density in 26 of 26 p-type pairs, mostly against three oxides, and 36 of 47 n-type ones, and in wide gaps the limits can be too hopeful by 0.7 eV or more."}, "notes": ["The limits are from vacancies of Nd, Bi, O and I; interstitial Nd, Bi, O and I; the antisites O on Nd, O on Bi, I on O, I on Nd, I on Bi, Nd on O, Nd on I, Bi on O, Bi on I, Bi on Nd and O on I. Net charges are in brackets, with any spin. With its electrons paired, each is taken at its usual charges, or, if it has none, at growing charges of both signs, up to one that is too great for it, and beyond 4 only as far as its ions' full charges lead. Unpaired electrons are tried where one of those states has a level for them. A listed state needn't be the defect's stable one anywhere in the gap, and at a high charge may include carriers that the host traps beside it. The supercell has 64 atoms, and its images lie 11.3 Å apart. There, at one mean-value k-point, away from Γ, VASP relaxed 137 defect structures with PBEsol, and then, with r²SCAN, each defect's best at each charge that it held. A relaxation stops, often at its first step in the second functional, once it is predicted to gain under 4 meV more in the first or 8 meV in the second, and that gain is counted. One that runs out of steps may have up to 50 meV left. The size correction (after Kumagai and Oba) uses a static permittivity of 17 to 37 by axis.", "A limit is the Fermi level at which the first of these native defects costs nothing, and says nothing of whether a dopant dissolves or is shallow. The growth may be as rich in I as the element is at 0 K, and isn't limited by the hot gas.", "The remaining notes are on the crystal's structure and ground state.", "Nd is calculated as trivalent, with its 4f electrons held in the core, so their moment and levels are left out. Its PAW file is pslibrary's, regenerated with an added f projector that was set by agreement with VASP.", "The gap in r²SCAN is typically 20 to 30% too narrow, by our tests.", "With spin–orbit coupling a gap in r²SCAN is usually too narrow, so it needn't be nearer the real one than the gap without.", "The ground state's values with spin–orbit coupling are our DFT code's without it, plus the changes that VASP finds in r²SCAN, since our DFT code can't add it with our PAW files that hold 4f electrons in the core."], "caution": "The crystal's structure or ground state is in some doubt; see the notes after the results.", "structure": {"cell": {"a": 3.978, "c": 9.744}, "sites": [["Nd", "1a", 0, 0, 0], ["Bi", "2h", 0.5, 0.5, 0.2587], ["O", "4i", 0, 0.5, 0.1499], ["I", "1b", 0, 0, 0.5]], "relaxed_in": "r²SCAN", "starting_structure": "a measured one from the Crystallography Open Database"}, "values": {"host_band_gap_eV": 2.04, "p_type_limit_above_valence_band_eV": 0.45, "n_type_limit_below_conduction_band_eV": -0.14, "growth_for_these_limits": "the best for each doping"}, "ground_state": {"method": "r²SCAN", "program": "our DFT code", "energy_above_hull_meV_per_atom": 0, "magnetic_order_without_4f_moments": "none"}, "notes_on_the_results": {"notes": ["Aligned by the mean electrostatic potential, HSE06's valence-band top lies 0.35 eV below r²SCAN's, and its conduction-band bottom 0.09 eV above r²SCAN's, whose gap is 1.60 eV with the supercell's settings. These values leave out spin–orbit coupling, which narrows the ground state's gap by 0.34 eV. The 4f electrons of Nd are held in the core, so any band edge, level or trapping that they would bring is left out. The chemical potentials are bounded by the crystal's competing phases, calculated in our DFT code with r²SCAN at 0 K, and by O₂ at 1000 K and 1 bar, with free energies from CODATA and the NIST-JANAF tables. Any lower form of its own formula is ignored.", "p-type limit: 0.45 eV, counted from the valence-band top into the gap. With the Fermi level there, the O vacancy (2+) costs nothing. This is in the growth that favours p-type doping most, with chemical potentials, counted from the elements at 0 K, of −7.74 eV for Nd, −2.07 eV for Bi, −1.10 eV for O and −0.03 eV for I, in equilibrium with O₂ gas at 1000 K and 1 bar, solid NdOI from the Materials Project and solid BiI₃ from the Materials Project.", "In that growth, with the Fermi level at the valence-band top, the formation energies, in the order in which the donors would pin it, are −0.89 eV for the O vacancy (2+), −0.81 eV for I on Bi (2+), −0.11 eV for the I vacancy (+), 0.34 eV for Bi on Nd (2+), 1.18 eV for Bi on O (5+), 1.41 eV for Nd on O (5+), 1.24 eV for Nd on I (4+), 0.96 eV for I on Nd (2+), 0.56 eV for Bi on Nd (+, spin 1/2), 2.54 eV for Bi on I (4+), 2.57 eV for Bi on O (4+, spin 1/2), 0.74 eV for I on Bi (+, spin 1/2), 2.97 eV for Nd on O (4+, spin 1/2), 2.75 eV for interstitial Bi (3+), 2.86 eV for Bi on I (3+, spin 1/2), 3.24 eV for Bi on O (3+), 1.17 eV for the O vacancy (+, spin 1/2), 3.93 eV for interstitial Nd (3+), 2.94 eV for I on O (2+, spin 1/2), 3.02 eV for Bi on I (2+), 4.93 eV for Nd on O (3+), 1.86 eV for interstitial I (+), 3.87 eV for interstitial Bi (2+, spin 1/2), 5.93 eV for Nd on I (3+, spin 1/2), 4.86 eV for Bi on O (2+, spin 1/2), 2.71 eV for I on Nd (+, spin 1/2), 5.44 eV for interstitial Nd (2+, spin 1/2), 3.27 eV for I on O (+), 7.55 eV for Nd on O (2+, spin 1/2), 7.55 eV for Nd on I (2+, spin 1), 3.92 eV for Bi on I (+, spin 1/2), 5.02 eV for O on Bi (+), 6.51 eV for Bi on O (+), 9.57 eV for Nd on I (+, spin 3/2) and 9.77 eV for Nd on O (+). For a lower form of Nd on O (+) there is only a rough estimate from PBEsol, by which it would pin the Fermi level later. Around the O vacancy (2+), its 2 nearest Bi (at first 2.25 Å away) move about 0.35 Å outwards, and its 2 nearest Nd (at first 2.47 Å away) move about 0.15 Å outwards.", "n-type limit: −0.14 eV, counted from the conduction-band bottom into the gap, and so inside the band. Only with the Fermi level there would interstitial O (2−) cost nothing. By HSE06's edges that is too near the edge to tell whether n-type doping is hindered. This is in the growth that favours n-type doping most, with chemical potentials, counted from the elements at 0 K, of −5.35 eV for Nd, 0.00 eV for Bi, −2.48 eV for O and −1.04 eV for I, in equilibrium with elemental Bi, solid NdOI from the Materials Project and solid Nd₃O₄I (structure by analogy).", "In that growth, with the Fermi level at the conduction-band bottom, the formation energies, in the order in which the acceptors would pin it, are 0.29 eV for interstitial O (2−), 1.71 eV for the Bi vacancy (3−), 3.14 eV for O on Bi (5−), 2.81 eV for I on Bi (4−), 1.73 eV for Bi on I (2−), 4.37 eV for O on Bi (4−, spin 1/2), 3.86 eV for I on Bi (3−, spin 1/2), 3.95 eV for the Nd vacancy (3−), 1.53 eV for O on I (−), 1.75 eV for Bi on I (−, spin 1/2), 5.49 eV for O on Bi (3−), 3.86 eV for I on Bi (2−), 6.23 eV for Bi on O (3−), 7.76 eV for O on Nd (3−), 10.54 eV for Nd on I (4−, spin 1), 5.83 eV for Bi on O (2−, spin 1/2), 9.23 eV for Nd on I (3−, spin 1/2), 6.19 eV for O on Bi (2−, spin 1/2), 7.71 eV for I on Nd (2−), 8.82 eV for O on Nd (2−, spin 1/2), 9.04 eV for Nd on I (2−), 5.72 eV for I on Bi (−, spin 1/2), 5.75 eV for interstitial I (−), 5.76 eV for Bi on O (−), 7.28 eV for O on Bi (−), 7.73 eV for I on Nd (−, spin 1/2), 8.65 eV for Nd on I (−, spin 1/2) and 9.62 eV for O on Nd (−). Where a defect costs more at a greater charge, by these energies it never takes that charge with the Fermi level in the gap. For Nd on O (−) there is only a rough estimate from PBEsol, by which it would pin the Fermi level later. Interstitial O (2−) has 2 Bi at 2.24 Å, 8 O at 2.60 to 2.64 Å and 4 Nd at 2.69 to 2.76 Å.", "The O vacancy (3+), interstitial Bi (5+), interstitial Bi (4+), O on Nd (+), O on Bi (3+), O on Bi (2+), I on Nd (4+), I on Nd (3+), I on Bi (4+), I on Bi (3+) and the Bi vacancy (2−) are left out, since each doesn't hold that charge here, and takes electrons from the valence band or from distant atoms. The I vacancy (−), O on Nd (5−), O on Nd (4−), I on Nd (4−), I on Nd (3−), Nd on O (3−), Nd on O (2−), Bi on I (4−) and Bi on I (3−) are left out, since each doesn't hold that charge here, and gives electrons to the conduction band or to distant atoms. Whether a defect holds a charge was tested only in PBEsol or r²SCAN, so a state that is left out might be held with the Fermi level between r²SCAN's band edge and HSE06's. The n-type limit lies beyond r²SCAN's own band edge, so such a state could pin the Fermi level sooner. A hole or an electron in a wide orbital that is made of a band's own states is taken to move with that band's edge from r²SCAN to HSE06. The formation energies above include that change, which is 0.35 eV for I on Bi (−, spin 1/2) and 0.18 eV for Nd on I (4−, spin 1).", "The remaining notes are on the crystal's structure and ground state.", "The ground state's band edges weren't searched for again with spin–orbit coupling, so its gap with that may be too wide."]}, "run_times": {"this_property": ["Our DFT code, r²SCAN single point, 2 runs (8 atoms): 6 s (64 k-points) and 10 s (256 k-points) on 4 vCPUs (Intel Xeon).", "Our DFT code, HSE06 single point with band energies (8 atoms, 64 k-points, bands at 1 k-point): 30 s on 16 vCPUs (Intel Xeon).", "Our DFT code, r²SCAN single point with band energies (8 atoms, 150 k-points, bands at 4 k-points): 7 s on 4 vCPUs (Intel Xeon).", "Our DFT code, r²SCAN DFPT Γ-point phonons, permittivity and Born charges with their ground state (8 atoms, 100 k-points, 400-point k-mesh for the field's response in a reduced basis, 864-point k-mesh for the sum of the electric susceptibility): 2.0 min on 16 vCPUs (AMD EPYC).", "pydefect, finite-size charge corrections, 205 runs: 2 to 4 s each on 4 vCPUs (AMD EPYC), summing to 8.7 min.", "Its runs, timed or not, include those on the perfect crystal, and any on an element, but not those behind its hull of competing phases."]}}